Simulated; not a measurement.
{"formula": "WSe2", "space_group": "R3m", "property": "point defect", "of": {"defect": "Se vacancy", "site": ["Se", "3a", 0, 0, 0.2491]}, "method": {"name": "HSE06 supercell at one k-point, with the atoms held where r²SCAN+rVV10 left them after a search in PBEsol, and corrected for its size", "program": "VASP 6.6.1, with our DFT code for the band gap and the permittivities, our DFT code for the step to the valence-band top, and pydefect 0.10.1 for the correction", "known_error": "Seven anion vacancies' levels were 0.5 eV from measured ones on average. Any check of this hybrid's levels against measurement, here or in the notes, used r²SCAN's step from the supercell's highest filled level to the valence-band top. None was repeated with the hybrid's own step, which is used here. That step is calculated in our DFT code, and is taken to be the same in VASP."}, "notes": ["Charges from +2 to −2 were calculated, in a supercell of 48 atoms whose images lie 10.1 Å apart. There, at one mean-value k-point, away from Γ, VASP relaxed eleven defect structures with PBEsol, and then, with r²SCAN+rVV10, the best at each charge that the defect held. A relaxation stops, often at its first step in the second functional, once it is predicted to gain under 4 meV more in the first or 8 meV in the second, and that gain is counted. One that runs out of steps may have up to 50 meV left. The size correction (after Kumagai and Oba) uses a static permittivity of 6.3 to 14.6 by axis. Of two sites it is on the one that is lowest at a charge of +2, by 0.01 eV in PBEsol. Its other charges were started only there, and on another site its levels may differ.", "The remaining notes are on the crystal's structure and ground state.", "The gap in r²SCAN+rVV10 is typically 20 to 30% too narrow, by our tests.", "With spin–orbit coupling a gap in r²SCAN+rVV10 is usually too narrow, so it needn't be nearer the real one than the gap without."], "values": {"host_band_gap_eV": 1.54, "stable_charges": [0, -1], "transition_levels": [{"charges": "0/-1", "above_valence_band_eV": 1.12, "below_conduction_band_eV": 0.42}]}, "structure": {"cell": {"a": 3.302, "c": 19.741}, "sites": [["W", "3a", 0, 0, 0], ["Se", "3a", 0, 0, 0.2491], ["Se", "3a", 0, 0, 0.4177]], "relaxed_in": "r²SCAN+rVV10", "starting_structure": "a calculated one from the Alexandria database"}, "ground_state": {"method": "r²SCAN+rVV10", "program": "our DFT code", "energy_above_hull_meV_per_atom": 0, "magnetic_order": "none"}, "notes_on_the_results": {"notes": ["VASP then ran HSE06 on three of the defect's structures and on the perfect cell, with the atoms held. Those are the states that were stable in r²SCAN or might become so, and the hybrid hasn't tested any other charge. The valence-band top is the perfect cell's highest level, moved by HSE06's own step from its k-point to the true top, and the gap of 1.5 eV is HSE06's by our DFT code. These values leave out spin–orbit coupling, which narrows the ground state's gap by 0.15 eV. The step from the perfect cell's highest filled level to the valence-band top is 0.49 eV, by two HSE06 runs in our DFT code on r²SCAN+rVV10's structures: the perfect supercell at its one k-point, and the crystal's own cell on a k-mesh. Having only one k-point shifts that level, usually downwards through the exact exchange, and counting the step from it cancels that error.", "As the Fermi level rises through the gap, the defect's charge goes from 0 to −1. (0/−1) lies 1.12 eV above the valence-band top and 0.42 eV below the conduction-band bottom. No positive state was found to be stable in the gap.", "Counting from the valence-band top, the study from r²SCAN+rVV10's energies, in the same gap, has (0/−1) at 1.10 eV.", "At a charge of 0, its 3 nearest W (at first 2.53 Å away) move about 0.05 Å inwards. At a charge of −1, with one unpaired electron and 50% of the atoms' spin on one W, its 3 nearest W (at first 2.53 Å away) move by under 0.05 Å on average."]}, "run_times": {"this_property": ["Our DFT code, r²SCAN single point, 2 runs (3 atoms): 5 s (196 k-points) and 8 s (722 k-points) on 4 vCPUs (AMD EPYC).", "Our DFT code, r²SCAN single point with band energies, 4 runs (3 atoms): from 5 s (196 k-points, bands at 26 k-points) to 8 s (196 k-points, bands at 112 k-points) on 4 vCPUs (AMD EPYC), summing to 24 s.", "Our DFT code, HSE06 single point with band energies (3 atoms, 256 k-points, bands at 4 k-points): 21 s on 16 vCPUs (AMD EPYC).", "Our DFT code, r²SCAN DFPT Γ-point phonons, permittivity and Born charges with their ground state (3 atoms, 256 k-points, further k-points of its own for the field's response): 15 s on 4 vCPUs (AMD EPYC).", "pydefect, finite-size charge corrections, 13 runs: 2 to 4 s each on 4 vCPUs, summing to 37 s.", "Our DFT code, HSE06 single point of the perfect supercell for the step to the valence-band top (48 atoms, 1 k-point): 32 s on 16 vCPUs (Intel Xeon).", "Our DFT code, HSE06 single point with band edges for the step to the valence-band top (3 atoms, 324 k-points): 14 s on 16 vCPUs (Intel Xeon).", "Its runs, timed or not, include those on the perfect crystal, and the semilocal search for the defect's structures."]}}